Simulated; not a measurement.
{"formula": "Rb5Li6B11O22", "space_group": "C2", "property": "relaxed structure and ground state", "method": {"name": "AM05", "program": "VASP 6.6.1", "in_general": "The crystal is relaxed with density functional theory in VASP, a plane-wave PAW code, using AM05, a GGA functional, with spin. DFT starts from a learned potential's guess (PET-MAD or PET-OMat) where that lies near the starting structure, and from the starting structure too where the guess goes far. A few collinear magnetic orders are tried wherever a moment survives, and the relaxation keeps the starting symmetry unless such an order lowers it. All this is at 0 K, for perfectly ordered crystals, without zero-point energy, spin–orbit coupling, a Hubbard U or long-range dispersion forces. VASP gives the energies, forces and stresses, and our own optimiser moves the atoms and the cell, with the stress corrected for the finite cutoff."}, "values": {"volume_Å3_per_atom": 12.7, "density_g_per_cm3": 2.79, "band_gap_eV": 4.49, "least_direct_gap_eV": 4.65, "magnetic_order": "none"}, "structure": {"cell": {"a": 11.771, "b": 7.165, "c": 13.933, "beta": 107.93}, "sites": [["Rb", "2a", 0, 0, 0], ["Rb", "4c", 0.1832, 0.1406, 0.7852], ["Rb", "4c", 0.197, 0.327, 0.4122], ["Li", "4c", 0.0828, 0.5153, 0.5928], ["Li", "4c", 0.2087, 0.3079, 0.0472], ["Li", "4c", 0.2273, 0.6681, 0.7661], ["B", "2b", 0, 0.1352, 0.5], ["B", "4c", 0.0057, 0.8424, 0.4103], ["B", "4c", 0.0136, 0.7054, 0.7634], ["B", "4c", 0.0481, 0.4126, 0.164], ["B", "4c", 0.1467, 0.5539, 0.9248], ["B", "4c", 0.1546, 0.9005, 0.3189], ["O", "2b", 0, 0.3236, 0.5], ["O", "2b", 0, 0.7367, 0.5], ["O", "4c", 0.0453, 0.0325, 0.5893], ["O", "4c", 0.0521, 0.5251, 0.246], ["O", "4c", 0.0634, 0.408, 0.9146], ["O", "4c", 0.0622, 0.7356, 0.6796], ["O", "4c", 0.0674, 0.8543, 0.2281], ["O", "4c", 0.1202, 0.7002, 0.8559], ["O", "4c", 0.1303, 0.8654, 0.4089], ["O", "4c", 0.1402, 0.3098, 0.1584], ["O", "4c", 0.2406, 0.4761, 0.6802], ["O", "4c", 0.2496, 0.0509, 0.0012]], "relaxed_in": "AM05", "starting_structure": "a measured one from the Crystallography Open Database", "before_relaxation": {"space_group": "C2", "cell": {"a": 11.625, "b": 7.101, "c": 13.744, "beta": 106.87}, "sites": [["Rb", "2a", 0, 0, 0], ["Rb", "4c", 0.1758, 0.1466, 0.7871], ["Rb", "4c", 0.2034, 0.3501, 0.4114], ["Li", "4c", 0.0799, 0.5226, 0.5963], ["Li", "4c", 0.2077, 0.3151, 0.0458], ["Li", "4c", 0.2266, 0.6755, 0.7673], ["B", "2b", 0, 0.1541, 0.5], ["B", "4c", 0.0058, 0.8561, 0.4099], ["B", "4c", 0.0134, 0.7168, 0.7655], ["B", "4c", 0.048, 0.4195, 0.1646], ["B", "4c", 0.1471, 0.5635, 0.9269], ["B", "4c", 0.1573, 0.9113, 0.3168], ["O", "2b", 0, 0.3392, 0.5], ["O", "2b", 0, 0.7504, 0.5], ["O", "4c", 0.0457, 0.0479, 0.5894], ["O", "4c", 0.0498, 0.5354, 0.2453], ["O", "4c", 0.0629, 0.416, 0.9139], ["O", "4c", 0.0642, 0.7543, 0.6813], ["O", "4c", 0.0698, 0.8657, 0.225], ["O", "4c", 0.1184, 0.7156, 0.8587], ["O", "4c", 0.1306, 0.8768, 0.4061], ["O", "4c", 0.14, 0.3174, 0.1591], ["O", "4c", 0.2362, 0.4804, 0.6836], ["O", "4c", 0.2495, 0.0596, 0.0011]]}}, "measured": ["Measured at 153 K: a = 11.625 Å, b = 7.101 Å, c = 13.744 Å and β = 106.87° (Yang et al., Crystal Growth & Design, 2011; COD 4500907). The relaxed volume is 3.0% larger. In the measured cell, the relaxed fractional coordinates put every atom within 0.12 Å of its measured place."], "notes_on_the_results": {"notes": ["Relaxed Rb₅Li₆B₁₁O₂₂: space group C2, 44 atoms in the primitive cell, 12.70 Å³ per atom, 2.79 g/cm³", "Neighbours: Rb1 and Rb2 have 10 O at 2.82 to 3.55 Å and 2 Li at 3.22 to 3.45 Å [more O from 3.84 Å]. Rb3 has 10 O at 2.70 to 3.54 Å and 1 Li at 3.10 Å [1 more O at 3.76 Å]. Li1 has 4 O at 1.90 to 2.09 Å [LiO₄, with angles of 70 to 145°]. Li2 has 5 O at 1.95 to 2.22 Å. Li3 has 4 O at 1.86 to 2.04 Å [LiO₄, with angles of 71 to 133°]. B1, B4, B5 and B6 have 3 O at 1.33 to 1.43 Å. B2 and B3 have 4 O at 1.46 to 1.50 Å. O1, O10, O11 and O12 have 1 B at 1.33 to 1.35 Å, 2 Li at 1.86 to 2.06 Å and 2 Rb at 2.94 to 3.21 Å. O2 and O6 have 2 B at 1.47 to 1.48 Å (118 to 121° apart) and 2 Li at 2.01 to 2.09 Å. O3, O4 and O9 have 2 B at 1.39 to 1.49 Å (116 to 123° apart) and 2 Rb (1 at 2.70 to 2.82 and 1 at 3.38 to 3.40 Å). O5 has 2 B at 1.41 and 1.43 Å (120° apart), 1 Li at 2.22 Å and 2 Rb at 3.24 and 3.33 Å. O7 has 2 B at 1.40 and 1.46 Å (115° apart) and 3 Rb (1 at 3.20, 1 at 3.37 and 1 at 3.55 Å). O8 has 2 B at 1.39 and 1.50 Å (124° apart), 2 Li at 2.04 and 2.19 Å and 2 Rb at 3.45 and 3.52 Å. The shortest Li–B distance is 2.40 Å, Li–Li 2.67 Å and Rb–B 3.24 Å.", "Elemental O couldn't be calculated in AM05, so there is no formation energy.", "Magnetism: no moments survive from a start with parallel spins.", "Band gap (AM05): 4.49 eV, indirect, from a point near k = (0, 0.67, 0) to Γ. The least direct gap is 4.65 eV, at Γ. Here k is in the reciprocal axes of the conventional cell."]}, "run_times": {"this_calculation": ["The learned potential PET-MAD, first guess at the structure, which DFT may not use (44 atoms): 37 s on 4 vCPUs (Intel Xeon).", "VASP, AM05 single point, 2 runs (44 atoms): 2.6 min (15 k-points, spin-polarised, light settings) and 5.0 min (42 k-points) on 32 vCPUs (AMD EPYC).", "The learned potential PET-OMat, finite-difference Hessian to precondition DFT's relaxation (44 atoms): 19 s on 4 vCPUs (AMD EPYC).", "VASP, AM05 relaxation (44 atoms, 15 k-points, 5 steps): 13 min on 32 vCPUs (AMD EPYC).", "VASP, AM05 single point with band energies (44 atoms, 24 k-points, bands at 68 k-points): 12 min on 32 vCPUs (AMD EPYC).", "Together these used 17 vCPU-hours."]}}